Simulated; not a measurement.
{"formula": "Mg2HfS4", "space_group": "P4_122", "property": "effective masses", "method": {"name": "r²SCAN without spin–orbit coupling or phonons, as the bare bands' conductivity masses, averaged over each edge's carriers at 300 K", "program": "The DFT code and BoltzTraP2 26.3.1", "known_error": "In our tests against HSE06 with spin–orbit coupling, r²SCAN's mean masses were 8% off for the electrons of 12 semiconductors and 13% off for the holes of nine, which were mostly too light."}, "notes": ["A carrier's mass is the harmonic mean over directions.", "The distance to the next band is the least at one k-point, among the states within 0.1 eV of the edge.", "The remaining notes are on the crystal's structure and ground state.", "The gap in r²SCAN is typically 20 to 30% too narrow, by our tests."], "values": {"electron_mass_mₑ": 0.74, "electron_masses_by_direction_mₑ": {"in the ab plane": 0.81, "along c": 0.63}, "electron_density_of_states_mass_mₑ": 0.7, "effective_density_of_conduction_states_at_300_K_per_cm3": 1.5e+19, "conduction_bottom_at": "Γ", "distance_to_the_next_conduction_band_eV": 0.46, "hole_mass_mₑ": 1.5, "hole_masses_by_direction_mₑ": {"in the ab plane": 1.5, "along c": 1.5}, "hole_density_of_states_mass_mₑ": 3.5, "effective_density_of_valence_states_at_300_K_per_cm3": 1.6e+20, "valence_top_at": "Γ", "distance_to_the_next_valence_band_eV": 0.0}, "structure": {"cell": {"a": 7.537, "c": 10.571}, "sites": [["Mg", "4a", 0, 0.2467, 0], ["Mg", "4c", 0.2493, 0.2493, 0.375], ["Hf", "4b", 0.5, 0.238, 0], ["S", "8d", 0.0178, 0.2537, 0.7546], ["S", "8d", 0.2569, 0.4846, 0.9907]], "relaxed_in": "r²SCAN", "starting_structure": "a calculated one from the Alexandria database"}, "ground_state": {"method": "r²SCAN", "program": "dft", "energy_above_hull_meV_per_atom": 17, "magnetic_order": "none"}, "run_times": {"this_property": ["r²SCAN single point with band energies, 6 runs (28 atoms, 3×3×3 k-mesh): from 17 s (bands at 18 k-points) to 1.9 min (bands at 320 k-points) on 16 vCPUs (AMD EPYC), summing to 7.1 min.", "BoltzTraP2, band interpolation and Boltzmann transport (28 atoms, 10 bands, 427 irreducible k-points): 7 s on 4 vCPUs (AMD EPYC).", "Together these used 1.9 vCPU-hours."]}}